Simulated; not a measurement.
{"formula": "BaCo(PO4)F", "space_group": "P2_12_12_1", "property": "electric field gradients and quadrupole couplings", "method": {"name": "r²SCAN+U (U = 2.3 eV on Co)", "program": "dft", "known_error": "In our tests on 74 crystals, none a known magnet or with a U, 83 quadrupole couplings lay typically 10% from the measured ones, but small ones can be far off, and in four salts with nearly degenerate d orbitals Fe's Mössbauer splittings were mostly 1.6 to 3 times too large."}, "notes": ["The gradients are for atoms at rest. Vzz is the tensor's principal value of largest size. A coupling is the size of eQVzz/h, for the isotope's tabulated quadrupole moment Q (Stone, IAEA, INDC(NDS)-0833, 2021). A site's number counts its element's sites in the structure's order.", "The gradients are those of the magnetic state, whose order, uneven filling of the orbitals or slight distortion can give a site a gradient or an asymmetry that the structure's symmetry forbids. Where it makes a site's atoms differ, the largest is given. An NQR line leaves out the hyperfine field of that order, which would split it.", "The remaining notes are on the crystal's structure and ground state.", "In our tests on oxides, the gap in r²SCAN with a U missed measured ones by 0.5 eV on average, and was about as often too wide as too narrow.", "r²SCAN+U can choose the wrong magnetic order, or give one to a crystal that really has none."], "caution": "The crystal's structure or ground state is in some doubt; see the notes after the results.", "values": {"sites": {"Ba": {"Vzz_1e21_V_per_m2": -8.22, "asymmetry": 0.71, "isotope": "137Ba", "quadrupole_coupling_size_MHz": 46.9, "highest_NQR_line_MHz": 25.4}, "Co": {"Vzz_1e21_V_per_m2": -8.57, "asymmetry": 0.66, "Vzz_axis": "at 73° to its shortest bond (to O)", "isotope": "59Co", "quadrupole_coupling_size_MHz": 87.0, "highest_NQR_line_MHz": 17.8}, "P": {"Vzz_1e21_V_per_m2": -0.68, "asymmetry": 0.51}, "O1": {"Vzz_1e21_V_per_m2": 9.63, "asymmetry": 0.2, "isotope": "17O", "quadrupole_coupling_size_MHz": 5.96, "highest_NQR_line_MHz": 1.77}, "O2": {"Vzz_1e21_V_per_m2": 7.72, "asymmetry": 0.62, "isotope": "17O", "quadrupole_coupling_size_MHz": 4.78, "highest_NQR_line_MHz": 1.35}, "O3": {"Vzz_1e21_V_per_m2": 9.07, "asymmetry": 0.34, "isotope": "17O", "quadrupole_coupling_size_MHz": 5.62, "highest_NQR_line_MHz": 1.65}, "O4": {"Vzz_1e21_V_per_m2": 7.68, "asymmetry": 0.5, "isotope": "17O", "quadrupole_coupling_size_MHz": 4.75, "highest_NQR_line_MHz": 1.36}, "F": {"Vzz_1e21_V_per_m2": 4.19, "asymmetry": 0.55}}}, "structure": {"cell": {"a": 4.822, "b": 9.057, "c": 9.695}, "sites": [["Ba", "4a", 0.0166, 0.2395, 0.3101], ["Co", "4a", 0.0232, 0.4496, 0.9129], ["P", "4a", 0.0361, 0.0768, 0.9049], ["O", "4a", 0.0452, 0.7368, 0.6288], ["O", "4a", 0.0499, 0.5361, 0.4457], ["O", "4a", 0.0989, 0.4743, 0.7017], ["O", "4a", 0.1447, 0.9411, 0.3947], ["F", "4a", 0.0192, 0.1717, 0.5753]], "relaxed_in": "r²SCAN+U (U = 2.3 eV on Co)", "starting_structure": "a measured one from the Crystallography Open Database"}, "ground_state": {"method": "r²SCAN+U", "program": "dft", "energy_above_hull_meV_per_atom": 0, "magnetic_order": "antiferromagnetic"}, "notes_on_the_results": {"notes": ["By Löwdin's projections, Co's d orbitals hold 7.20 electrons, and dxy + dx²−y² − (dxz + dyz)/2 − dz² is −0.35, with z along the axis of Vzz. These counts move charge from anions to cations, so they compare only between sites with like neighbours, and to about 0.03 electron. A positive imbalance makes Vzz more positive, but uneven p orbitals, which aren't counted, often outweigh it.", "The remaining notes are on the crystal's structure and ground state.", "The electrons with a U may settle in several states, and this is the lowest that a search found in this cell."]}, "run_times": {"this_property": ["r²SCAN+U single point with electric field gradients (64 atoms, 48 k-points, spin-polarised): 3.2 min on 16 vCPUs (AMD EPYC).", "r²SCAN+U single point (64 atoms, 48 k-points, spin-polarised): 4.9 min on 16 vCPUs (AMD EPYC).", "Together these used 2.1 vCPU-hours."]}}